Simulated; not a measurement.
{"formula": "CdSnAsP", "space_group": "I-42d", "property": "random alloy", "of": {"alloy": "CdSn(As1-xPx)2", "x": 0.5}, "method": {"name": "r²SCAN+rVV10 on a special quasirandom cell of 80 atoms, at 0 K and without the entropy of mixing; the gap is HSE06's without spin–orbit coupling, self-consistent on one k-point, plus what a dense mesh adds in the end members, and with degenerate band edges averaged", "program": "The DFT code, and icet 4.0 for the arrangement", "known_error": "In our tests on 14 alloys of tetrahedral semiconductors, the gap (with spin–orbit coupling, where that was calculated) was on average 0.2 eV narrower than the measured one (mostly at low temperature); and six alloys' interaction parameters lay on average 0.03 eV from those fitted to phase diagrams, usually above."}, "notes": ["The distances are means over each shared site's 4 nearest atoms."], "structure": {"cell": {"a": 6.01, "c": 11.756}, "sites": [["Cd", "4a", 0, 0, 0], ["Sn", "4b", 0, 0, 0.5], [{"As": 0.5, "P": 0.5}, "8d", 0.2553, 0.25, 0.125]], "relaxed_in": "r²SCAN+rVV10", "starting_structure": "one between the relaxed CdSnAs2 and CdSnP2, both begun in the structure of CdSnAs2, which is a calculated one from the Materials Project"}, "values": {"band_gap_eV": 0.72, "band_gap_with_spin_orbit_eV": 0.69, "gap_type": "direct", "valence_top_at": "Γ", "conduction_bottom_at": "Γ", "bowing_at_this_x_eV": null, "end_members_gaps_in_this_structure_eV": {"CdSnAs2": 0.27, "CdSnP2": 1.2}, "mixing_energy_meV_per_atom": 3.2, "interaction_parameter_eV_per_shared_site": 0.025, "formation_energy_eV_per_atom": -0.169, "density_g_per_cm3": 5.27, "volume_Å3_per_atom": 26.54, "volume_above_vegards_law_percent": -0.1, "mean_nearest_neighbour_distances_Å": {"Cd–As": 2.64, "Cd–P": 2.57, "Sn–As": 2.6, "Sn–P": 2.53}}, "ground_state": {"method": "r²SCAN+rVV10", "program": "dft", "energy_above_hull_meV_per_atom": 3}, "notes_on_the_results": {"notes": ["The gap with spin–orbit coupling is HSE06's, less the 0.03 eV that the coupling takes from r²SCAN+rVV10's gap in this cell.", "The bowing has no value, since CdSnAs2's gap is so narrow that its bands may be inverted. Taken as they stand, the gaps would give 0.08 eV.", "The structure is the supercell's average, in CdSnAs2's symmetry, and the atoms lie up to 0.15 Å from its sites. A learned potential took the relaxation's first steps, and DFT finished it.", "The formation energy is relative to hcp Cd, grey Sn, grey As and black P (measured enthalpies usually start from red P or else from white P, which lies higher).", "Another structure of this formula, one from OQMD in space group Cc, lies 1 meV per atom below the crystal, which counts as a tie, and has nearly the same volume."]}, "run_times": {"this_property": ["r²SCAN+rVV10 single point, 4 runs (8 atoms): from 13 s (36 k-points, spin-polarised) to 29 s (432 k-points) on 4 vCPUs (Intel Xeon), summing to 80 s.", "r²SCAN+rVV10 relaxation (8 atoms, 75 k-points, 5 steps): 15 s on 4 vCPUs (Intel Xeon).", "r²SCAN+rVV10 relaxation (8 atoms, 200 k-points, 3 steps): 16 s on 16 vCPUs (Intel Xeon).", "r²SCAN+rVV10 single point with band energies, 2 runs (8 atoms, 200 k-points): 14 s (bands at 112 k-points) and 22 s (bands at 301 k-points) on 16 vCPUs (Intel Xeon).", "r²SCAN+rVV10 single point with band energies, 5 runs: from 10 s (8 atoms, 200 k-points, bands at 3 k-points) to 6.0 min (80 atoms, 1 k-point, bands at 5 k-points) on 4 vCPUs (Intel Xeon), summing to 6.9 min.", "r²SCAN+rVV10 single point with density of states (8 atoms, 75 k-points, 600-point k-mesh for the density of states): 29 s on 4 vCPUs (Intel Xeon).", "r²SCAN+rVV10+SOC single point with density of states (8 atoms, 75 k-points, 600-point k-mesh for the density of states): 40 s on 16 vCPUs (AMD EPYC).", "r²SCAN+rVV10+SOC single point with band energies, 2 runs: 23 s (8 atoms, 75 k-points, bands at 9 k-points) and 85 s (80 atoms, 1 k-point, bands at 1 k-point) on 16 vCPUs (Intel Xeon).", "r²SCAN+rVV10+SOC single point with band energies, 2 runs (8 atoms, 10 k-points, bands at 2 k-points): 26 to 41 s each on 4 vCPUs (Intel Xeon).", "The learned potential PET-MAD, first guess at the structure, which DFT may not use (8 atoms): 12 s on 4 vCPUs (AMD EPYC).", "r²SCAN+rVV10 single point, 5 runs (8 atoms): from 9 s (75 k-points, spin-polarised) to 16 s (80 k-points) on 4 vCPUs (AMD EPYC), summing to 62 s.", "r²SCAN+rVV10 relaxation (8 atoms, 5×5×5 k-mesh, 5 steps): 16 s on 4 vCPUs (AMD EPYC).", "r²SCAN+rVV10 relaxation (80 atoms, 2×2×2 k-mesh, 4 steps): 2.1 min on 16 vCPUs (AMD EPYC).", "r²SCAN+rVV10 single point with band energies, 2 runs (8 atoms, 147 k-points): 9 s (bands at 3 k-points) and 20 s (bands at 70 k-points) on 4 vCPUs (AMD EPYC).", "The learned potential PET-MAD, relaxations of the shaken end members, with the choice of their supercell (80 atoms): 76 s on 4 vCPUs (AMD EPYC).", "HSE06 single point with band energies, 2 runs (8 atoms, 75 k-points, bands at 2 k-points): 65 s to 3.4 min each on 4 vCPUs (Intel Xeon).", "HSE06 single point with band energies, 2 runs (8 atoms, 10 k-points, bands at 2 k-points): 29 to 40 s each on 16 vCPUs (Intel Xeon).", "icet and the learned potential PET-MAD, search for a special quasirandom structure, and its relaxation to start DFT from (80 atoms): 1.9 min on 4 vCPUs (AMD EPYC).", "HSE06 single point with unfolded bands (80 atoms, 1 k-point, bands at 1 k-point): 12 min on 32 vCPUs (AMD EPYC).", "HSE06 single point with unfolded bands (80 atoms, 1 k-point, bands at 1 k-point): 24 min on 60 vCPUs (Intel Xeon).", "Together these used 33 vCPU-hours.", "Of these, the runs added for a random alloy's supercell (methods run: r²SCAN+rVV10, a learned potential, HSE06, r²SCAN+rVV10+SOC) used 33 vCPU-hours.", "A calculation may also rest on runs that weren't added for it.", "Its runs, timed or not, include those on its pure end members."]}}